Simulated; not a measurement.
{"material": "amorphous As₃₁Ge₂₈Se₂₅Te₁₆", "nominal_atomic_percent": {"As": 31.0, "Ge": 28.0, "Se": 25.0, "Te": 16.0}, "how_its_cells_were_made": "A learned potential (a NEP) cooled 6 melts of about 100 atoms (starting temperature 1200 K) at 0.7 K/ps, under 0.3 GPa, and another, PET-MAD, annealed them. VASP, in r²SCAN+rVV10 without spin, then relaxed each glass's atoms and volume at 0 K. The melts were cooled under a load, which was chosen to bring six trial glasses near their measured densities. So fast a quench leaves more disorder than a real glass has, and the composition may really crystallise or unmix.", "cell": "Number 6 of 6. One cell's values scatter about the glass's.", "atoms_in_the_cell": {"As": 32, "Ge": 29, "Se": 26, "Te": 16}, "structure": {"method": "A learned potential's quench, last relaxed in r²SCAN+rVV10 by our DFT code.", "cubic_cell_side_angstrom": 14.482, "positions_angstrom": {"As": [[8.1, 10.69, 12.12], [11.34, 4.2, 10.77], [8.38, 6.82, 0.8], [8.44, 2.36, 5.37], [3.63, 1.2, 2.84], [5.66, 0.47, 4.14], [13.35, 1.38, 0.51], [9.08, 6.97, 8.32], [6.74, 13.76, 13.35], [4.28, 1.86, 13.2], [1.59, 13.85, 11.8], [7.73, 8.99, 8.73], [9.02, 6.8, 12.87], [3.15, 3.36, 3.86], [13.82, 3.87, 0.93], [9.37, 9.97, 14.16], [10.87, 1.16, 9.51], [5.75, 0.92, 0.53], [7.18, 9.11, 0.64], [5.15, 1.05, 6.46], [10.68, 8.34, 7.08], [9.52, 10.07, 10.19], [5.51, 0.51, 11.53], [12.83, 2.16, 10.73], [9.91, 12.14, 0.73], [2.27, 0.53, 13.9], [7.09, 4.41, 5.1], [1.72, 1.42, 4.36], [2.27, 6.25, 11.27], [12.67, 12.17, 7.92], [10.25, 10.08, 5.42], [7.24, 8.47, 12.47]], "Ge": [[0.68, 8.41, 3.93], [7.33, 10.6, 2.69], [1.01, 7.97, 12.6], [10.81, 2.99, 5.78], [2.8, 10.04, 9.86], [4.03, 4.63, 7.6], [7.05, 3.55, 8.92], [4.58, 9.35, 5.3], [4.86, 3.35, 5.66], [1.23, 0.44, 8.21], [2.82, 0.39, 6.29], [7.3, 5.5, 7.33], [6.51, 5.14, 0.61], [7.84, 10.22, 5.04], [11.89, 6.62, 3.21], [11.67, 3.16, 3.51], [5.08, 12.66, 4.74], [6.44, 7.59, 10.31], [11.67, 11.32, 2.33], [13.22, 5.76, 10.97], [2.6, 5.85, 1.87], [7.2, 5.55, 11.71], [11.84, 1.24, 7.23], [3.92, 13.16, 11.44], [11.91, 1.93, 13.02], [1.43, 6.91, 9.03], [11.27, 13.22, 9.64], [14.2, 12.13, 2.19], [11.94, 6.78, 5.67]], "Se": [[6.78, 11.93, 6.3], [0.48, 12.68, 8.51], [10.34, 4.91, 2.49], [13.93, 3.78, 3.38], [5.27, 5.41, 13.09], [11.0, 4.15, 13.17], [13.12, 10.77, 0.45], [7.95, 12.8, 1.96], [3.05, 13.04, 0.6], [2.27, 8.85, 7.89], [0.67, 4.44, 11.27], [5.23, 6.67, 7.74], [1.0, 10.72, 3.75], [13.87, 8.19, 5.93], [9.22, 12.13, 8.96], [13.55, 7.14, 9.07], [2.11, 1.21, 10.35], [6.73, 8.13, 4.98], [11.95, 13.59, 6.15], [7.98, 3.39, 11.09], [5.11, 5.78, 2.36], [2.95, 12.54, 5.78], [11.7, 4.81, 7.07], [4.71, 3.32, 9.45], [1.73, 5.08, 7.52], [4.9, 10.93, 3.07]], "Te": [[14.13, 7.33, 1.79], [0.8, 10.36, 11.5], [4.85, 11.83, 13.67], [4.22, 12.09, 9.14], [9.91, 0.26, 12.87], [14.17, 2.36, 7.36], [11.34, 0.99, 2.14], [12.96, 7.42, 12.96], [4.32, 8.7, 11.44], [3.02, 7.32, 4.41], [7.71, 2.73, 0.64], [8.11, 1.45, 7.8], [11.69, 12.73, 12.17], [10.46, 8.92, 3.02], [2.3, 8.26, 0.38], [1.84, 3.69, 0.27]]}}, "density": {"method": "The volume that VASP's r²SCAN+rVV10 gave after the learned potential's quench.", "known_error": "It was about 4% under the measured density in 32 chalcogenide glasses and films.", "g_per_cm3": 4.7}, "thermal_conductivity": {"method": "Calculated by the harmonic theory of Allen and Feldman, in r²SCAN+rVV10 without spin, by our plane-wave PAW DFT code. That relaxed the cell's atoms again at its volume, to 0.003 eV/Å, and found its force constants by perturbation theory, at 300 eV and Γ. They were interpolated to 4×4×4 wavevectors, with the long-ranged forces of the Born charges. A mode's diffusivity sums its couplings to the others by the heat flux, and we gave that sum's delta function a Gaussian's standard deviation of 0.4 meV, which is four spacings of the lower half of the modes. The modes have Bose–Einstein statistics, and the structure is frozen at every temperature. Anharmonicity, the long free paths of sound waves, any electrons' heat and a film's interfaces are left out.", "known_error": "It usually reads low, and it failed its check on changes. For about 35 chalcogenide glasses and films at room temperature, it gave a median of about 0.75 of the measured value, and 0.6 to 1.15 for eight in ten. Most bulk selenides read about 0.7, as did Ge₂Sb₂Te₅, the best-measured film, while one laboratory's films and two Te-rich glasses mostly read high. It followed the changes among bulk Ge–Ga–Se glasses, but among like tellurides it did worse than assuming none. Other temperatures are unchecked, and many such glasses soften or crystallise below 600 K.", "at_300_k_w_per_m_k": 0.14, "along_x_y_and_z_at_300_k_w_per_m_k": [0.144, 0.131, 0.146], "by_temperature_w_per_m_k": {"100 K": 0.127, "150 K": 0.134, "200 K": 0.138, "250 K": 0.139, "300 K": 0.14, "400 K": 0.141, "500 K": 0.142, "600 K": 0.142}}, "dielectric_response": {"method": "Perturbation theory in r²SCAN+rVV10 by our DFT code, on one shifted k-point, with the ions' part from the harmonic modes at Γ. One soft mode can dominate that part in a cell.", "known_error": "These weren't checked against measurements, and defect levels in a quenched cell's gap can inflate them. In 99 chalcogenide cells the electronic constant was a median 6% above that of a method in VASP, and the static one 9%. In this cell, the program warned that the k-points may be too few for this response.", "electronic_dielectric_constant": 10.8, "static_dielectric_constant": 15.5, "mean_born_charges_e": {"As": 0.22, "Ge": 1.86, "Se": -1.65, "Te": -1.12}}, "run_times": ["r²SCAN+rVV10 relaxation, perturbation theory with a field and Allen–Feldman sums in our DFT code (103 atoms): 1,176 s on 16 vCPUs (AMD EPYC)."]}